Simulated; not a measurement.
{"formula": "Sr2Rh3ZnSn4", "space_group": "P-4m2", "property": "relaxed structure and formation energy", "method": {"name": "r²SCAN", "program": "dft", "known_error": "On alloys and other crystals with few anions or none in our tests, it missed measured formation enthalpies by 0.05 eV per atom and volumes by 1.5% on average. Its competing phases and elements may have used any of our builds. Put on one zero, their energies agreed within 0.13 meV per atom in nine of ten, but about one magnetic run in fifty ended in another state."}, "notes": ["A learned potential took the relaxation's first steps, and DFT finished it. No distortion of lower symmetry was looked for, except any that an order of spins or orbitals brings, so the crystal may be unstable against one.", "The values with spin–orbit coupling rest on a further run, with no atom moved. All the others leave it out.", "The hull is built from a list of measured and predicted phases of these elements, in the same method. Most of those were relaxed by a learned potential and then loosely by DFT, which in a few left the potential's cell as it was.", "In our tests the cohesive energies of 22 transition metals missed by 0.4 eV per atom on average, and a compound carries its elements' errors in proportion.", "The states at the Fermi level are averaged over about 0.1 eV.", "A label such as Rh1 counts that element's sites, in the structure's order.", "The formation energy is relative to fcc Sr (ferromagnetic in r²SCAN, unlike the real metal; the moments lower that metal by about 8 meV per Sr atom), fcc Rh, hcp Zn and grey Sn.", "Our list of phases has no other structure of this formula, so none was compared.", "r²SCAN puts grey tin, the reference for Sn, about 0.1 eV per atom too far below white tin, the metal (against the real difference in Mehl et al., arXiv:2010.07168). So a metal's formation energy can be about 0.1 eV too high for each Sn atom, as our fit to measured intermetallics also finds, with a wide scatter. That changes its energy above the hull only where elemental Sn is a competing phase."], "values": {"formation_energy_eV_per_atom": -0.578, "energy_above_hull_meV_per_atom": 75, "cohesive_energy_eV_per_atom": 4.02, "band_gap_eV": 0.0, "states_at_fermi_level_per_eV_per_atom": 0.63, "unenhanced_sommerfeld_coefficient_mJ_per_K2_per_mol_of_atoms": 1.48, "density_g_per_cm3": 7.51, "volume_Å3_per_atom": 22.65, "magnetic_order": "none", "formation_energy_with_spin_orbit_eV_per_atom": -0.576, "band_gap_with_spin_orbit_eV": 0.0, "states_at_fermi_level_with_spin_orbit_per_eV_per_atom": 0.63, "dimensions_of_bonding": 3, "is_polar": false, "nearest_neighbours_Å": {"Rh–Sn": 2.63, "Zn–Sn": 2.69, "Sr–Sn": 3.47}, "neighbours": {"Sr": "8 Sn (4 at 3.47 and 4 at 3.57 Å), 6 Rh (2 at 3.51 and 4 at 3.52 Å) and 2 Zn at 3.51 Å [1 more Sn at 4.07 Å]", "Rh1": "4 Sn at 2.69 Å, 4 Zn at 3.24 Å and 4 Sr at 3.51 Å", "Rh2": "5 Sn (1 at 2.63 and 4 at 2.66 Å) and 4 Sr at 3.52 Å", "Zn": "4 Sn at 2.69 Å, 4 Rh at 3.24 Å and 4 Sr at 3.51 Å", "Sn1 and Sn2": "4 Rh at 2.66 Å, 4 Sn at 3.24 Å and 4 Sr at 3.57 Å [distorted cuboctahedron]", "Sn3": "3 Rh (1 at 2.63 and 2 at 2.69 Å), 2 Zn at 2.69 Å and 4 Sr at 3.47 Å [1 more Sr at 4.07 Å]"}, "lowest_mixture_of_other_formulas": [{"formula": "SrRhSn2", "space_group": "Cmcm", "share_of_atoms": 0.6, "formation_energy_eV_per_atom": -0.685, "structure_is_by_analogy": true}, {"formula": "Rh3Zn2Sn", "space_group": "P-3m1", "share_of_atoms": 0.3, "formation_energy_eV_per_atom": -0.543, "structure_is_by_analogy": true}, {"formula": "SrSn", "space_group": "Cmcm", "share_of_atoms": 0.1, "formation_energy_eV_per_atom": -0.795, "structure_is_from": "the Materials Project"}], "energy_above_that_mixture_meV_per_atom": 75}, "structure": {"cell": {"a": 4.581, "c": 10.793}, "sites": [["Sr", "2g", 0, 0.5, 0.2465], ["Rh", "1a", 0, 0, 0], ["Rh", "2g", 0, 0.5, 0.6254], ["Zn", "1b", 0.5, 0.5, 0], ["Sn", "1c", 0.5, 0.5, 0.5], ["Sn", "1d", 0, 0, 0.5], ["Sn", "2g", 0, 0.5, 0.8695]], "relaxed_in": "r²SCAN", "before_relaxation": {"source": "a calculated one from the Alexandria database", "space_group": "P-4m2", "cell": {"a": 4.64, "c": 10.76}, "sites": [["Sr", "2g", 0, 0.5, 0.2466], ["Rh", "1a", 0, 0, 0], ["Rh", "2g", 0, 0.5, 0.6251], ["Zn", "1b", 0.5, 0.5, 0], ["Sn", "1c", 0.5, 0.5, 0.5], ["Sn", "1d", 0, 0, 0.5], ["Sn", "2g", 0, 0.5, 0.8703]]}}, "notes_on_the_results": {"notes": ["No lower state came from starting with parallel or opposed spins."]}, "run_times": {"relaxation_and_ground_state": ["The learned potential PET-MAD, first guess at the structure, which DFT may not use (10 atoms): 12 s on 4 vCPUs (AMD EPYC).", "r²SCAN single point, 8 runs: from 14 s (10 atoms, 144 k-points, light settings) to 55 s (20 atoms, 72 k-points, spin-polarised, light settings) on 4 vCPUs (AMD EPYC), summing to 3.9 min.", "r²SCAN single point (20 atoms, 72 k-points, spin-polarised, light settings): 26 s on 16 vCPUs (AMD EPYC).", "r²SCAN relaxation (10 atoms, 192 k-points, 5 steps): 18 s on 16 vCPUs (AMD EPYC).", "r²SCAN single point with band energies (10 atoms, 196 k-points, bands at 121 k-points): 17 s on 16 vCPUs (AMD EPYC).", "r²SCAN single point with density of states (10 atoms, 147 k-points, 1,176-point k-mesh for the density of states): 17 s on 16 vCPUs (AMD EPYC).", "r²SCAN+SOC single point with density of states (10 atoms, 147 k-points, 1,176-point k-mesh for the density of states): 51 s on 16 vCPUs (AMD EPYC).", "Together these used 51 vCPU-minutes."]}}